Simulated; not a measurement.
{"material": "amorphous Al₂O₃", "defect": "As in place of Al", "method": "These results are calculated by density functional theory, in the hybrid HSE06 unless a key names another functional. The film is modelled by 6 periodic cells, with no surface, which were chosen from 8 for a low energy and a wide gap. First the learned potential PET-MAD-S 1.6 quenched them from the melt at about 60 K/ps, with springs to keep hot anions from pairing. r²SCAN then aged each by keeping whichever of over 100 local disturbances lowered it, and r²SCAN+rVV10 relaxed it to zero stress. Plain r²SCAN then relaxed its atoms once more. Each site is a random Al atom of a cell. The film only relaxes about the defect, and isn't melted or annealed with it, so an impurity that was there during growth may be bonded otherwise. Our plane-wave PAW DFT code relaxed each charge at fixed volume and spin, first in r²SCAN (500 eV) from distorted starts and from the neighbouring charges' structures, and then in HSE06 (450 eV) from the best of those, at the k-point (¼, ¼, ¼), with Γ too for the band edges. Spin–orbit coupling and zero-point motion are left out. Charged cells have Kumagai and Oba's correction, and vertical levels that of Gake et al., both in our own code, with the film's dielectric constants from perturbation theory in r²SCAN, at Γ in one to three of its cells.", "known_error": "In our tests, mostly on vacancies, H and main-group guests in oxides and nitrides, a site's thermodynamic level in HSE06 moved by 0.05 eV in VASP at the same structures (root mean square), by 0.2 in a cell four times as large, and by 0.2 with 60% more starts, which moved a mean of six sites by 0.1. Most hardly moved, and a few by 1 eV or more. Those starts moved HSE06's vertical levels by 0.4 eV, and formation energies in both HSE06 and r²SCAN by 0.2, apart from two sites in Si₃N₄. Where we compared them, HSE06's gaps of such cells lay from about 1.5 eV under measured ones (SiO₂ and AlN) to about 1 over (Nb₂O₅), so whether a level near an edge is in a real film's gap isn't settled.", "check_against_measurements": "In HSE06, eleven vertical levels in amorphous oxides were 0.9 eV from measured absorption, photoemission and detrapping energies (root mean square), which misses our bar of 0.6, though an absorption also has the attraction that these leave out. The error in a change was 1.2 eV, against 2.1 for predicting none. HSE06's thermodynamic levels in two silicate glasses failed against redox potentials in melts: under 80% of pairs were in order, and changes were worse than predicting none. A melt compensates each charge and these cells don't, and the errors follow the defect's charge, by about 1 eV for each unit.", "definitions": "A level is the Fermi level at which two relaxed charges are equal in energy, whatever barrier lies between them. A vertical level keeps the atoms of its first charge, and has no attraction between electron and hole. Each method's edges are its own highest filled and lowest empty levels of the same cell with nothing added. They can be tail states, and they and the film's own traps can lie on the miscoordinated atoms that a fast quench leaves. U is the level at which a charge gains an electron less that at which it loses one. It is given only at sites where every carrier is on or beside the defect, and the spin on the As changes in both steps with no bond between anions made or broken, so its mean needn't be the difference of the mean levels. A carrier counts as spread if under about half of it lies in a sphere of 15 atoms' volume. So small a cell can't hold a shallow, hydrogen-like state. A state with no unpaired electron is spin-restricted. Each method has its own state of each charge, which is the lowest that it found, except that one with a spread carrier has to be 0.7 eV lower to count, and one with a carrier trapped elsewhere 0.5 eV. Charges that weren't tried can be lower, as the film itself can trap further carriers. A bond is any contact within 0.45 Å of the covalent radii's sum that no third atom bridges at over 80°. Formation energies have the Fermi level at the method's own valence edge, and exchange atoms with black As and fcc Al. They leave out what the glass itself gained, where undoing the defect shows a gain. If the As held all the change, its formal valence would be the charge plus 3. An atom's spin or share is that in its Voronoi cell.", "charges_tried": ["+2", "+1", "0", "−1"], "site": "5 of 6", "place_angstrom": [3.12, 3.59, 9.37], "bonds_of_the_Al_that_was_there_in_r2scan": "O at 1.73, O at 1.77, O at 1.79, O at 1.81 Å", "the_host_cells_atoms_by_number_of_bonds_in_r2scan": {"Al": {"4": 24, "5": 18, "6": 2}, "O": {"2": 4, "3": 58, "4": 4}}, "structure_before_relaxing_made_from_the_r2scan_host": {"lattice_angstrom": [[10.76, 0.053, -0.124], [0.053, 10.451, 0.085], [-0.123, 0.085, 10.452]], "positions_angstrom": {"Al1": [5.57, 2.21, 2.63], "Al2": [6.56, 7.58, 10.44], "Al3": [8.26, 2.24, 7.97], "Al4": [1.29, 0.27, 4.81], "Al5": [3.82, 8.8, 1.04], "Al6": [1.55, 2.89, 6.32], "Al7": [9.18, 9.46, 0.87], "Al8": [4.74, 8.93, 8.48], "Al9": [1.46, 7.59, 5.53], "Al10": [5.71, 5.03, 8.74], "Al11": [4.79, 2.95, 6.31], "Al12": [0.52, 2.79, 3.82], "Al13": [7.01, 4.79, 1.19], "Al14": [9.42, 7.19, 7.05], "Al15": [5.37, 8.27, 4.06], "Al16": [2.75, 3.85, 2.06], "Al17": [10.48, 10.25, 8.64], "Al18": [10.44, 5.08, 5.86], "Al19": [2.83, 6.94, 2.74], "Al20": [4.54, 10.47, 5.92], "Al21": [7.46, 10.22, 8.78], "Al22": [10.41, 4.63, 1.31], "Al23": [8.62, 9.51, 6.16], "Al24": [3.4, 6.16, 10.21], "Al25": [3.14, 4.82, 4.74], "Al26": [5.78, 2.25, 10.0], "Al27": [2.93, 1.21, 8.31], "Al28": [8.92, 5.18, 9.27], "Al29": [6.13, 7.31, 6.44], "Al30": [8.54, 0.95, 3.16], "Al31": [6.01, 5.14, 3.85], "Al32": [3.06, 6.56, 7.48], "Al33": [6.32, 10.14, 1.97], "Al34": [1.05, 0.19, 1.58], "Al35": [1.97, 8.87, 8.66], "Al36": [7.49, 4.44, 6.65], "Al37": [0.41, 7.01, 9.93], "Al38": [7.26, 1.35, 5.45], "Al39": [3.32, 0.72, 3.01], "Al40": [8.61, 3.69, 3.66], "Al41": [7.81, 7.52, 2.64], "Al42": [0.09, 2.44, 9.64], "Al43": [0.0, 8.19, 3.4], "O44": [5.49, 1.46, 5.67], "O45": [1.37, 1.04, 3.14], "O46": [6.76, 8.82, 3.2], "O47": [6.01, 1.39, 1.1], "O48": [0.59, 1.65, 5.54], "O49": [2.71, 6.13, 5.79], "O50": [1.42, 7.17, 3.69], "O51": [3.29, 5.27, 3.04], "O52": [8.05, 2.66, 6.27], "O53": [7.42, 4.56, 4.71], "O54": [8.45, 0.11, 4.7], "O55": [7.04, 1.45, 9.08], "O56": [8.14, 3.91, 8.41], "O57": [0.55, 8.76, 9.71], "O58": [2.18, 8.19, 7.05], "O59": [5.66, 6.67, 4.78], "O60": [8.12, 8.06, 0.96], "O61": [2.06, 6.72, 9.09], "O62": [5.58, 8.93, 0.88], "O63": [3.78, 5.03, 8.49], "O64": [10.69, 9.37, 1.88], "O65": [9.83, 6.63, 8.74], "O66": [9.94, 9.14, 7.24], "O67": [5.09, 0.41, 3.1], "O68": [5.96, 3.98, 10.24], "O69": [1.73, 2.61, 9.02], "O70": [7.2, 2.04, 3.66], "O71": [0.63, 9.15, 4.82], "O72": [3.06, 0.19, 4.79], "O73": [4.6, 7.49, 7.51], "O74": [3.69, 2.42, 2.53], "O75": [8.96, 9.92, 9.63], "O76": [0.31, 1.04, 0.32], "O77": [3.44, 9.02, 9.66], "O78": [9.87, 1.58, 8.32], "O79": [6.56, 5.89, 7.41], "O80": [1.49, 0.12, 8.21], "O81": [6.68, 6.2, 2.35], "O82": [2.82, 10.17, 1.64], "O83": [3.09, 4.43, 0.42], "O84": [3.17, 2.38, 6.88], "O85": [5.46, 9.03, 5.64], "O86": [3.96, 8.22, 3.06], "O87": [7.87, 7.94, 6.38], "O88": [8.11, 0.08, 1.75], "O89": [8.69, 4.37, 1.95], "O90": [10.12, 4.03, 10.1], "O91": [0.2, 6.18, 1.0], "O92": [7.58, 5.92, 10.23], "O93": [5.14, 6.53, 10.01], "O94": [4.21, 10.43, 7.67], "O95": [2.98, 7.2, 1.03], "O96": [8.94, 5.47, 6.64], "O97": [10.19, 4.22, 4.36], "O98": [4.72, 4.14, 5.0], "O99": [0.75, 4.2, 7.04], "O100": [7.59, 0.22, 7.0], "O101": [0.03, 6.78, 6.06], "O102": [9.26, 7.51, 3.5], "O103": [5.93, 3.94, 2.46], "O104": [5.82, 3.59, 7.51], "O105": [4.11, 2.1, 9.4], "O106": [0.99, 3.67, 2.22], "O107": [6.44, 8.82, 8.99], "O108": [2.01, 3.51, 4.68], "O109": [9.7, 2.19, 3.15], "As110": [3.12, 3.59, 9.37]}}, "gap_in_hse06_ev": 5.31, "gap_in_r2scan_ev": 4.22, "levels": [{"charges": "+2/+1", "above_valence_edge_in_hse06_ev": 2.13, "below_conduction_edge_in_hse06_ev": 3.19, "above_valence_edge_in_r2scan_ev": 1.12}, {"charges": "+1/0", "above_valence_edge_in_hse06_ev": 1.11, "below_conduction_edge_in_hse06_ev": 4.21, "above_valence_edge_in_r2scan_ev": 0.27}, {"charges": "0/−1", "above_valence_edge_in_hse06_ev": 4.24, "below_conduction_edge_in_hse06_ev": 1.07, "above_valence_edge_in_r2scan_ev": 3.41}, {"charges": "+2/0", "above_valence_edge_in_hse06_ev": 1.62, "below_conduction_edge_in_hse06_ev": 3.7, "above_valence_edge_in_r2scan_ev": 0.69}], "vertical_levels": [{"from_charge": "+2", "to_charge": "+1", "above_valence_edge_in_hse06_ev": 4.36, "below_conduction_edge_in_hse06_ev": 0.95}, {"from_charge": "+1", "to_charge": "+2", "above_valence_edge_in_hse06_ev": 0.01, "below_conduction_edge_in_hse06_ev": 5.3}, {"from_charge": "+1", "to_charge": "0", "above_valence_edge_in_hse06_ev": 3.63, "below_conduction_edge_in_hse06_ev": 1.68}, {"from_charge": "0", "to_charge": "+1", "above_valence_edge_in_hse06_ev": -0.26, "below_conduction_edge_in_hse06_ev": 5.57, "notes_on_hse06": ["Here it lies within the valence band."]}, {"from_charge": "−1", "to_charge": "0", "above_valence_edge_in_hse06_ev": 1.65, "below_conduction_edge_in_hse06_ev": 3.66}], "u_by_charge_in_hse06_ev": {"+1": -1.02, "0": 3.13}, "states_in_hse06": [{"charge": "+2", "unpaired_electrons": 0, "lowest_of_the_charges_tried_at_fermi_levels": "below 1.62 eV", "formation_energy_in_r2scan_ev": 4.52, "correction_included_in_hse06_ev": 1.09, "bonds_of_the_added_As": "O at 1.72, O at 1.73, O at 1.80, O at 1.81, O at 1.91 Å", "other_minima": [{"uncorrected_energy_over_this_in_hse06_ev": 0.09, "unpaired_electrons": 0}], "unpaired_electrons_tried_in_either_method": [0], "starts": {"HSE06": 2, "r²SCAN": 12}, "largest_force_ev_per_angstrom": 0.012, "relaxed_positions_of_atoms_that_moved_over_0.15_angstrom": {"Al10": [6.23, 5.01, 8.99], "Al11": [4.74, 2.97, 6.5], "Al14": [9.52, 7.33, 7.16], "Al17": [10.45, 10.36, 8.74], "Al18": [10.56, 5.11, 5.96], "Al22": [10.5, 4.68, 1.2], "Al26": [5.78, 2.21, 10.16], "Al28": [8.99, 5.22, 9.02], "Al32": [2.95, 6.66, 7.4], "Al36": [7.65, 4.56, 6.5], "Al37": [0.42, 7.16, 10.01], "Al40": [8.82, 3.9, 3.61], "O44": [5.42, 1.49, 5.82], "O52": [7.71, 2.76, 6.4], "O53": [7.62, 4.69, 4.68], "O56": [7.83, 3.95, 8.5], "O57": [0.53, 8.9, 9.78], "O61": [2.02, 7.0, 9.08], "O63": [3.17, 5.12, 8.46], "O65": [9.85, 6.78, 8.83], "O68": [6.09, 3.9, 10.47], "O69": [1.87, 2.71, 9.1], "O70": [7.09, 1.92, 3.77], "O76": [0.38, 1.08, 0.19], "O79": [6.47, 5.66, 7.26], "O83": [3.34, 4.31, 0.3], "O89": [8.81, 4.48, 1.9], "O90": [10.14, 4.13, 9.97], "O91": [0.34, 6.22, 1.03], "O92": [7.53, 5.92, 10.04], "O96": [9.12, 5.4, 6.98], "O97": [10.33, 4.31, 4.41], "O98": [4.78, 4.17, 5.21], "O103": [6.03, 3.9, 2.6], "O104": [5.02, 3.62, 8.19], "O105": [4.03, 1.94, 9.63], "As110": [3.38, 3.57, 9.16]}}, {"charge": "+1", "unpaired_electrons": 1, "carriers": "on or beside the defect", "formation_energy_in_r2scan_ev": 5.64, "correction_included_in_hse06_ev": 0.28, "bonds_of_the_added_As": "O at 1.72, O at 1.78, O at 1.83, O at 2.06 Å", "atoms_with_most_spin": [{"atom": "As110", "spin": 0.33}, {"atom": "O105", "spin": 0.29, "from_the_added_atom_angstrom": 2.1, "bonds": "Al at 1.80, Al at 1.82, As at 2.06 Å"}, {"atom": "O63", "spin": 0.12, "from_the_added_atom_angstrom": 1.8, "bonds": "As at 1.78, Al at 1.87, Al at 2.00 Å"}], "other_minima": [{"uncorrected_energy_over_this_in_hse06_ev": 0.23, "unpaired_electrons": 1}], "unpaired_electrons_tried_in_either_method": [1], "starts": {"HSE06": 2, "r²SCAN": 18}, "largest_force_ev_per_angstrom": 0.026, "relaxed_positions_of_atoms_that_moved_over_0.15_angstrom": {"Al10": [6.25, 4.83, 8.89], "Al11": [4.79, 2.93, 6.51], "Al14": [9.51, 7.29, 7.13], "Al27": [2.99, 1.03, 8.29], "Al28": [8.98, 5.21, 9.05], "Al36": [7.65, 4.52, 6.48], "O52": [7.87, 2.72, 6.34], "O53": [7.57, 4.66, 4.68], "O56": [7.91, 3.91, 8.49], "O61": [1.99, 6.91, 9.1], "O63": [3.4, 5.12, 8.49], "O68": [6.0, 3.9, 10.44], "O69": [1.75, 2.75, 9.15], "O79": [6.5, 5.65, 7.25], "O92": [7.49, 5.86, 10.02], "O96": [9.11, 5.39, 6.95], "O98": [4.77, 4.15, 5.21], "O104": [5.43, 3.37, 8.05], "O105": [4.0, 1.69, 9.62]}}, {"charge": "0", "unpaired_electrons": 0, "carriers": "on or beside the defect", "lowest_of_the_charges_tried_at_fermi_levels": "above 1.62 eV and below 4.24 eV", "formation_energy_in_r2scan_ev": 5.9, "bonds_of_the_added_As": "O at 1.72, O at 1.87, O at 1.89 Å", "other_minima": [{"uncorrected_energy_over_this_in_hse06_ev": 0.13, "unpaired_electrons": 0}], "unpaired_electrons_tried_in_either_method": [0, 2], "starts": {"HSE06": 2, "r²SCAN": 33}, "largest_force_ev_per_angstrom": 0.031, "relaxed_positions_of_atoms_that_moved_over_0.15_angstrom": {"Al2": [6.86, 7.55, 10.3], "Al6": [1.54, 2.7, 6.38], "Al7": [9.33, 9.75, 0.78], "Al8": [4.87, 8.72, 8.89], "Al10": [5.75, 4.78, 8.56], "Al11": [4.64, 2.73, 6.52], "Al15": [5.41, 8.34, 3.91], "Al18": [10.55, 4.97, 6.01], "Al20": [4.56, 10.33, 6.01], "Al26": [5.64, 2.38, 9.84], "Al27": [3.12, 0.75, 8.45], "Al28": [8.9, 5.16, 9.05], "Al31": [6.25, 5.36, 3.68], "Al32": [3.23, 6.64, 7.47], "Al33": [6.29, 10.37, 1.8], "Al36": [7.61, 4.5, 6.45], "Al41": [7.89, 7.71, 2.5], "Al42": [-0.26, 2.3, 9.95], "O46": [6.71, 8.91, 2.94], "O47": [6.02, 1.67, 1.04], "O52": [7.87, 2.7, 6.26], "O53": [7.55, 4.69, 4.63], "O56": [7.85, 3.92, 8.37], "O60": [8.27, 8.21, 0.86], "O62": [5.42, 9.44, 0.62], "O63": [4.04, 5.41, 8.56], "O67": [5.12, 0.54, 3.03], "O68": [5.9, 4.13, 10.26], "O69": [1.45, 2.47, 10.22], "O73": [4.72, 7.62, 7.47], "O76": [-0.24, 0.81, 0.59], "O77": [3.3, 9.21, 9.63], "O79": [6.41, 5.64, 7.12], "O81": [6.85, 6.3, 2.21], "O84": [3.04, 2.03, 7.06], "O85": [5.57, 9.02, 5.51], "O90": [9.88, 4.0, 10.1], "O93": [5.1, 7.15, 10.13], "O94": [4.48, 10.27, 7.79], "O96": [9.06, 5.39, 6.86], "O97": [10.18, 4.14, 4.5], "O98": [4.65, 4.0, 5.35], "O99": [0.75, 3.96, 7.2], "O104": [5.4, 3.13, 8.01], "O105": [3.81, 1.93, 9.67], "O107": [6.66, 8.72, 8.93], "As110": [2.66, 3.41, 9.43]}}, {"charge": "−1", "unpaired_electrons": 1, "carriers": "on or beside the defect", "lowest_of_the_charges_tried_at_fermi_levels": "above 4.24 eV", "formation_energy_in_r2scan_ev": 9.32, "correction_included_in_hse06_ev": 0.07, "bonds_of_the_added_As": "O at 1.77, O at 2.02 Å", "atoms_with_most_spin": [{"atom": "As110", "spin": 0.68}], "unpaired_electrons_tried_in_either_method": [1], "starts": {"HSE06": 2, "r²SCAN": 25}, "largest_force_ev_per_angstrom": 0.04, "relaxed_positions_of_atoms_that_moved_over_0.15_angstrom": {"Al2": [6.52, 7.79, 10.55], "Al3": [8.14, 2.35, 8.07], "Al5": [3.97, 8.61, 0.97], "Al10": [5.78, 4.8, 8.64], "Al11": [4.68, 2.88, 6.44], "Al26": [5.61, 2.27, 9.98], "Al28": [8.82, 5.26, 9.37], "Al32": [3.28, 6.69, 7.51], "Al33": [6.39, 10.32, 1.96], "Al34": [1.11, 0.02, 1.55], "Al36": [7.62, 4.52, 6.5], "Al42": [-0.16, 2.26, 9.83], "O47": [6.15, 1.57, 1.16], "O52": [7.92, 2.71, 6.35], "O56": [7.98, 4.08, 8.39], "O62": [5.65, 9.23, 0.84], "O63": [4.13, 5.55, 8.65], "O69": [1.53, 2.48, 9.36], "O73": [4.77, 7.66, 7.46], "O76": [0.06, 0.78, 0.42], "O79": [6.42, 5.68, 7.17], "O83": [2.95, 4.52, 0.34], "O84": [3.04, 2.31, 6.97], "O86": [4.07, 8.08, 2.89], "O90": [9.86, 3.88, 10.17], "O91": [0.01, 6.08, 0.92], "O92": [7.4, 6.03, 10.19], "O93": [4.92, 7.02, 10.73], "O95": [2.65, 7.23, 0.99], "O98": [4.72, 4.11, 5.15], "O99": [0.64, 3.99, 7.06], "O104": [5.54, 3.25, 7.86], "O105": [4.07, 1.6, 9.65], "As110": [1.86, 4.2, 9.07]}}]}